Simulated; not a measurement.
{"series": "Ions by the loss of Br from CBr3X, in the gas", "what_changes": "the ligand X", "about": "These values are gathered from the members' own records, and the series may have further members that aren't given here. A pair of members is compared in the methods that have both. The methods disagree on it if two put it in opposite orders, each by more than any stated margin, and it's otherwise too close to tell if one is within that margin. Signs are counted likewise. A percentage is null where the mean size is within the margin. Agreement between methods doesn't show that they're right.", "quantities": [{"quantity": "the threshold at 0 K of dissociative attachment, with the electron on what is lost, in eV", "methods_and_checks": ["A threshold is the least energy that an electron has to bring for the parts at rest, with no barrier or resonance calculated, and a negative one means that the step gives out energy. Single points in PySCF, in a triple-zeta basis with diffuse functions (quadruple zeta for CCSD(T)), on ωB97X-D3(BJ) structures, with a shared spin–orbit shift and, unless the value is vertical, zero-point energy. A member may never have been made. Each ion has the lowest form that any start reached. Other isomers weren't searched for, and may lie lower. Thresholds of attachment aren't checked against measurements."], "members": [{"member": "e⁻ + CHBr3 → CHBr2 + Br⁻ (X = H)", "ωB97M-V": -0.74, "PBE0-D3(BJ)": -0.78, "r²SCAN-D4": -0.92, "B2GP-PLYP-D3(BJ)": -0.73, "CCSD(T)": -0.74}, {"member": "e⁻ + CFBr3 → CFBr2 + Br⁻ (X = F)", "ωB97M-V": -0.75, "PBE0-D3(BJ)": -0.84, "r²SCAN-D4": -0.95, "B2GP-PLYP-D3(BJ)": -0.78, "CCSD(T)": -0.76}, {"member": "e⁻ + CClBr3 → CClBr2 + Br⁻ (X = Cl)", "ωB97M-V": -1.02, "PBE0-D3(BJ)": -1.11, "r²SCAN-D4": -1.24, "B2GP-PLYP-D3(BJ)": -1.01, "CCSD(T)": -1.0}, {"member": "e⁻ + CBr3I → CBr2I + Br⁻ (X = I)", "ωB97M-V": -1.03, "PBE0-D3(BJ)": -1.12, "r²SCAN-D4": -1.26, "B2GP-PLYP-D3(BJ)": -1.0, "CCSD(T)": -1.04}], "agreement": {"margin": 0.05, "all methods": {"on_each_member's_sign": {"agree": 4, "disagree": 0}, "on_each_pair's_order": {"agree": 4, "disagree": 0, "too_close_to_tell": 2}}, "PBE0-D3(BJ) against ωB97M-V": {"on_each_member's_sign": {"agree": 4, "disagree": 0}, "on_each_pair's_order": {"agree": 4, "disagree": 0, "too_close_to_tell": 2}, "mean_difference": -0.0775, "mean_absolute_difference_as_percent_of_the_mean_size": 8.8, "mean_absolute_difference_in_changes_between_members_as_percent_of_their_mean_size": 13.2}, "r²SCAN-D4 against ωB97M-V": {"on_each_member's_sign": {"agree": 4, "disagree": 0}, "on_each_pair's_order": {"agree": 4, "disagree": 0, "too_close_to_tell": 2}, "mean_difference": -0.207, "mean_absolute_difference_as_percent_of_the_mean_size": 23.4, "mean_absolute_difference_in_changes_between_members_as_percent_of_their_mean_size": 14.9}, "B2GP-PLYP-D3(BJ) against ωB97M-V": {"on_each_member's_sign": {"agree": 4, "disagree": 0}, "on_each_pair's_order": {"agree": 4, "disagree": 0, "too_close_to_tell": 2}, "mean_difference": 0.005, "mean_absolute_difference_as_percent_of_the_mean_size": 2.3, "mean_absolute_difference_in_changes_between_members_as_percent_of_their_mean_size": 15.8}, "CCSD(T) against ωB97M-V": {"on_each_member's_sign": {"agree": 4, "disagree": 0}, "on_each_pair's_order": {"agree": 4, "disagree": 0, "too_close_to_tell": 2}, "mean_difference": 0.0, "mean_absolute_difference_as_percent_of_the_mean_size": 1.1, "mean_absolute_difference_in_changes_between_members_as_percent_of_their_mean_size": 8.8}}}, {"quantity": "the threshold at 0 K of dissociative ionisation, in eV", "methods_and_checks": ["A threshold is the least energy that an electron has to bring for the parts at rest, with no barrier or resonance calculated, and a negative one means that the step gives out energy. Single points in PySCF, in a triple-zeta basis with diffuse functions (quadruple zeta for CCSD(T)), on ωB97X-D3(BJ) structures, with a shared spin–orbit shift and, unless the value is vertical, zero-point energy. A member may never have been made. Each ion has the lowest form that any start reached. Other isomers weren't searched for, and may lie lower. The check that follows covers only the members that are marked as within it. On 16 measured thresholds of dissociative ionisation (of halomethanes, three hydrides and three carbonyls), ωB97M-V is off by a mean of 0.25 eV (2.1%), which passes the limit of 3% that was set beforehand, as do its trends."], "members": [{"member": "e⁻ + CHBr3 → CHBr2⁺ + Br + 2 e⁻ (X = H)", "note": "It's within the check.", "ωB97M-V": 10.54, "PBE0-D3(BJ)": 10.6, "r²SCAN-D4": 10.52, "B2GP-PLYP-D3(BJ)": 10.53, "CCSD(T)": 10.6}, {"member": "e⁻ + CFBr3 → CFBr2⁺ + Br + 2 e⁻ (X = F)", "note": "It's within the check.", "ωB97M-V": 10.41, "PBE0-D3(BJ)": 10.46, "r²SCAN-D4": 10.4, "B2GP-PLYP-D3(BJ)": 10.42, "CCSD(T)": 10.51}, {"member": "e⁻ + CClBr3 → CClBr2⁺ + Br + 2 e⁻ (X = Cl)", "note": "It's within the check.", "ωB97M-V": 10.05, "PBE0-D3(BJ)": 10.05, "r²SCAN-D4": 9.96, "B2GP-PLYP-D3(BJ)": 10.05, "CCSD(T)": 10.16}, {"member": "e⁻ + CBr3I → CBr2I⁺ + Br + 2 e⁻ (X = I)", "note": "It's within the check.", "ωB97M-V": 9.88, "PBE0-D3(BJ)": 9.84, "r²SCAN-D4": 9.71, "B2GP-PLYP-D3(BJ)": 9.82, "CCSD(T)": 9.91}], "agreement": {"margin": 0.05, "all methods": {"on_each_member's_sign": {"agree": 4, "disagree": 0}, "on_each_pair's_order": {"agree": 6, "disagree": 0}}, "PBE0-D3(BJ) against ωB97M-V": {"on_each_member's_sign": {"agree": 4, "disagree": 0}, "on_each_pair's_order": {"agree": 6, "disagree": 0}, "mean_difference": 0.0175, "mean_absolute_difference_as_percent_of_the_mean_size": 0.4, "mean_absolute_difference_in_changes_between_members_as_percent_of_their_mean_size": 15.0}, "r²SCAN-D4 against ωB97M-V": {"on_each_member's_sign": {"agree": 4, "disagree": 0}, "on_each_pair's_order": {"agree": 6, "disagree": 0}, "mean_difference": -0.0725, "mean_absolute_difference_as_percent_of_the_mean_size": 0.7, "mean_absolute_difference_in_changes_between_members_as_percent_of_their_mean_size": 23.5}, "B2GP-PLYP-D3(BJ) against ωB97M-V": {"on_each_member's_sign": {"agree": 4, "disagree": 0}, "on_each_pair's_order": {"agree": 6, "disagree": 0}, "mean_difference": -0.015, "mean_absolute_difference_as_percent_of_the_mean_size": 0.2, "mean_absolute_difference_in_changes_between_members_as_percent_of_their_mean_size": 9.4}, "CCSD(T) against ωB97M-V": {"on_each_member's_sign": {"agree": 4, "disagree": 0}, "on_each_pair's_order": {"agree": 6, "disagree": 0}, "mean_difference": 0.075, "mean_absolute_difference_as_percent_of_the_mean_size": 0.7, "mean_absolute_difference_in_changes_between_members_as_percent_of_their_mean_size": 12.0}}}, {"quantity": "the threshold at 0 K of dissociative attachment, with the electron on what remains, in eV", "methods_and_checks": ["A threshold is the least energy that an electron has to bring for the parts at rest, with no barrier or resonance calculated, and a negative one means that the step gives out energy. Single points in PySCF, in a triple-zeta basis with diffuse functions (quadruple zeta for CCSD(T)), on ωB97X-D3(BJ) structures, with a shared spin–orbit shift and, unless the value is vertical, zero-point energy. A member may never have been made. Each ion has the lowest form that any start reached. Other isomers weren't searched for, and may lie lower. Thresholds of attachment aren't checked against measurements."], "members": [{"member": "e⁻ + CHBr3 → CHBr2⁻ + Br (X = H)", "ωB97M-V": 0.8, "PBE0-D3(BJ)": 0.95, "r²SCAN-D4": 0.85, "B2GP-PLYP-D3(BJ)": 0.89, "CCSD(T)": 0.79}, {"member": "e⁻ + CFBr3 → CFBr2⁻ + Br (X = F)", "ωB97M-V": 0.14, "PBE0-D3(BJ)": 0.25, "r²SCAN-D4": 0.09, "B2GP-PLYP-D3(BJ)": 0.19, "CCSD(T)": 0.12}, {"member": "e⁻ + CClBr3 → CClBr2⁻ + Br (X = Cl)", "ωB97M-V": 0.01, "PBE0-D3(BJ)": 0.1, "r²SCAN-D4": -0.06, "B2GP-PLYP-D3(BJ)": 0.07, "CCSD(T)": -0.03}, {"member": "e⁻ + CBr3I → CBr2I⁻ + Br (X = I)", "ωB97M-V": -0.12, "PBE0-D3(BJ)": -0.08, "r²SCAN-D4": -0.26, "B2GP-PLYP-D3(BJ)": -0.07, "CCSD(T)": -0.19}], "agreement": {"margin": 0.05, "all methods": {"on_each_member's_sign": {"agree": 3, "disagree": 1}, "on_each_pair's_order": {"agree": 6, "disagree": 0}}, "PBE0-D3(BJ) against ωB97M-V": {"on_each_member's_sign": {"agree": 3, "disagree": 0, "too_close_to_tell": 1}, "on_each_pair's_order": {"agree": 6, "disagree": 0}, "mean_difference": 0.0975, "mean_absolute_difference_as_percent_of_the_mean_size": 36.4, "mean_absolute_difference_in_changes_between_members_as_percent_of_their_mean_size": 12.1}, "r²SCAN-D4 against ωB97M-V": {"on_each_member's_sign": {"agree": 3, "disagree": 0, "too_close_to_tell": 1}, "on_each_pair's_order": {"agree": 6, "disagree": 0}, "mean_difference": -0.0525, "mean_absolute_difference_as_percent_of_the_mean_size": 29.0, "mean_absolute_difference_in_changes_between_members_as_percent_of_their_mean_size": 20.4}, "B2GP-PLYP-D3(BJ) against ωB97M-V": {"on_each_member's_sign": {"agree": 3, "disagree": 0, "too_close_to_tell": 1}, "on_each_pair's_order": {"agree": 6, "disagree": 0}, "mean_difference": 0.0625, "mean_absolute_difference_as_percent_of_the_mean_size": 23.4, "mean_absolute_difference_in_changes_between_members_as_percent_of_their_mean_size": 4.5}, "CCSD(T) against ωB97M-V": {"on_each_member's_sign": {"agree": 3, "disagree": 0, "too_close_to_tell": 1}, "on_each_pair's_order": {"agree": 6, "disagree": 0}, "mean_difference": -0.035, "mean_absolute_difference_as_percent_of_the_mean_size": 13.1, "mean_absolute_difference_in_changes_between_members_as_percent_of_their_mean_size": 6.9}}}]}